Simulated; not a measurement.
{"material": "Al0.75Sc0.25N with compensating vacancies on 4.17% of the cation sites and compensating vacancies on 4.17% of the N sites, stress-free", "series": ["Wurtzites with 2 anion vacancies and 2 cation vacancies, in a cell of 48 formula units, stress-free: the host changes", "Al0.75Sc0.25N with n anion vacancies and n cation vacancies, in a cell of 48 formula units, stress-free: the number n changes"], "method": "Plane-wave PAW DFT in our DFT code, with static nuclei, in a neutral periodic cell of 48 formula units, Al34Sc12N46. Structures were searched with the learned potential PET-MAD, which also proposed the steps, and relaxed on r²SCAN+rVV10's forces at the k-point (¼, ¼, ¼). Values in r²SCAN, PBEsol and LDA are each relaxed again in that functional, on its own lattice, and HSE06's are single points on the r²SCAN+rVV10 structures. Energies, gaps and charges are taken on four k-points that include Γ, after a search for lower electronic states, which also tries spin in the main method, and in the others if the gap is narrow. A gap is between the last filled and the first empty level there, a defect's included. The smooth cutoff is centred at 570 eV, or 510 eV in HSE06. The cell's size and c/a are free, and it keeps its hexagonal shape. The cations are in one fixed quasi-random arrangement. Coordinations are Hoppe's effective ones, with their weighted bond lengths. The dopants' and vacancies' sites aren't searched again in the reversed state, so it can differ in energy. Uniform reversal is a climbing elastic band on which the columns of atoms along c are held in step. The atoms are otherwise free. A barrier is its top over the starting state. That top wasn't tested for a second unstable direction, so a lower way may lie beside it. The polarisation is half the charge that a reversal moves along c, by Berry phases. Those phases, and the images' and the reversed state's energies, are at (¼, ¼, ¼). The steepest slope is the field along c at which the band's own path would run downhill throughout. Nothing is relaxed in a field, so it only estimates the intrinsic coercive field. Real films switch by nuclei and moving walls, at lower fields. The free path holds no atoms, and its barrier depends on the cell's size. It was searched with PET-MAD, on which its way between the saddles rests. The other methods have only the saddle that is highest in the main one.", "known_errors": ["The checks against measurements give mean differences, for r²SCAN+rVV10 unless another method is named. Our marks were set beforehand. A value's is in brackets, and changes between compositions or stresses have to be within 50% of their size, with 80% going the right way.", "The polarisation, against the remanent one of AlScN, AlBN, AlYN, AlGdN, GaScN and ZnMgO films: 7% off on 15 values (mark 10%); the changes are 37% off; 6 of 6 go the right way. This met our marks.", "The steepest slope of a uniform reversal's energy against its polarisation, in stress-free cells, against alloy films' coercive fields: 4.0 times as large on 9 values (mark 50%). This missed our marks. In clamped AlScN it's 6 times. Films switch by nuclei and moving walls.", "That slope's relative changes, against those of coercive fields: the changes are 39% off; 12 of 14 go the right way. This met our marks.", "Barriers have no measured values. Other dopants weren't checked, nor the effects of vacancies.", "VASP's r²SCAN+rVV10 differs by 1% on 6 barriers (of 228 meV per formula unit on average).", "In undoped crystals, on 24 barriers (of 409 meV per formula unit on average), the differences from the RPA are 3% for r²SCAN+rVV10, 4% for r²SCAN, 8% for PBEsol, 4% for LDA and 2% for HSE06.", "The free path is searched twice, the second time harder, and the lower sound one is kept. ", "Our DFT code warns that the Berry phases' mesh is coarse, but 2×2×4 k-points changed 7 polarisations by 0.2% at most.", "Another quasi-random arrangement of the dopants changed 12 uniform barriers by 4% on average, and 19 meV per formula unit at most."], "starting_state": {"r²SCAN+rVV10": {"a_A": 3.246, "c_A": 4.935, "c_over_a": 1.52, "mean_u": 0.4134, "least_and_most_buckling_of_a_column_A": [-0.03, 0.61], "volume_per_cation_site_A3": 22.52, "by_element": {"Al": {"coordination": 3.9, "bond_A": 1.895, "bader_charge_e": 2.49}, "Sc": {"coordination": 4.0, "bond_A": 2.079, "bader_charge_e": 1.88}, "N": {"coordination": 3.7, "bond_A": 1.926, "bader_charge_e": -2.33}}}, "gap_eV": {"r²SCAN+rVV10": 1.96, "HSE06": 2.74}}, "uniform_reversal": {"by the layered hexagonal structure": {"motion": "Each buckled layer flattens, and buckles the other way.", "barrier_meV_per_formula_unit": {"r²SCAN+rVV10": 73.0, "r²SCAN": 81.1, "PBEsol": 50.2, "LDA": 45.9, "HSE06": 74.7}, "polarisation_uC_per_cm2": {"r²SCAN+rVV10": 94.7, "r²SCAN": 95.6, "PBEsol": 93.3, "LDA": 93.3}, "steepest_slope_as_a_field_there_and_back_MV_per_cm": {"r²SCAN+rVV10": [13.2, 15.3], "r²SCAN": [14.6, 16.8], "PBEsol": [9.4, 11.4], "LDA": [8.8, 10.8]}, "reversed_state's_energy_meV_per_formula_unit": {"r²SCAN+rVV10": 1.4, "r²SCAN": 0.3, "PBEsol": 1.7, "LDA": 3.0}, "r²SCAN+rVV10": {"anions'_mean_travel_against_the_cations_A": 0.918, "effective_charge_of_an_anion_over_that_travel_e": -3.03, "images": {"charge_switched_uC_per_cm2": [0.0, 6.6, 15.1, 27.5, 45.1, 69.2, 102.4, 128.4, 149.9, 165.5, 176.4, 184.0, 189.5], "energy_meV_per_formula_unit": [0.0, 5.6, 20.7, 42.1, 60.6, 67.2, 68.2, 72.7, 64.6, 44.3, 22.3, 6.8, 1.4], "largest_force_left_eV_per_A": 0.05}}, "top": {"r²SCAN+rVV10": {"a_A": 3.363, "c_A": 4.399, "c_over_a": 1.308, "mean_u": 0.5322, "least_and_most_buckling_of_a_column_A": [-0.19, 0.01], "volume_per_cation_site_A3": 21.55, "by_element": {"Al": {"coordination": 4.1, "bond_A": 1.929, "bader_charge_e": 2.5}, "Sc": {"coordination": 4.4, "bond_A": 2.091, "bader_charge_e": 1.87}, "N": {"coordination": 4.0, "bond_A": 1.961, "bader_charge_e": -2.34}}}, "gap_eV": {"r²SCAN+rVV10": 1.57, "HSE06": 2.24}}}}, "lowest_free_path_found": {"search": "PET-MAD relaxed 10 paths, towards 1 reversed state. The one that was kept, by its r²SCAN+rVV10 top, began as the route by the layered hexagonal structure, taken by single columns. It has 16 high summits in PET-MAD, of which r²SCAN+rVV10 refined 1.", "barrier_meV_per_formula_unit": {"r²SCAN+rVV10": 53.8, "r²SCAN": 52.2, "PBEsol": 50.8, "HSE06": 51.7}, "r²SCAN+rVV10": {"barrier_eV_per_cell": 2.58, "barrier_over_the_lowest_uniform_one": 0.74, "columns_at_the_top": {"under a fifth of the way": 9, "on their way": 2, "over four fifths of the way": 13}}, "top": {"r²SCAN+rVV10": {"a_A": 3.258, "c_A": 4.94, "c_over_a": 1.516, "mean_u": 0.5236, "least_and_most_buckling_of_a_column_A": [-0.62, 0.63], "volume_per_cation_site_A3": 22.71, "by_element": {"Al": {"coordination": 3.8, "bond_A": 1.89, "bader_charge_e": 2.49}, "Sc": {"coordination": 4.0, "bond_A": 2.085, "bader_charge_e": 1.89}, "N": {"coordination": 3.7, "bond_A": 1.923, "bader_charge_e": -2.33}}}, "gap_eV": {"r²SCAN+rVV10": 2.03, "HSE06": 2.81}}}, "changes": {"from": "AlN with Sc on 25% of the cation sites, stress-free", "the barrier to uniform reversal by the layered hexagonal structure, in meV per formula unit": {"r²SCAN+rVV10": -44.4, "r²SCAN": -45.7, "PBEsol": -35.2, "LDA": -33.9, "HSE06": -40.6, "methods_agree_on_the_sign": "yes"}, "the barrier on the lowest free path found, in meV per formula unit": {"r²SCAN+rVV10": -21.4, "r²SCAN": -21.0, "PBEsol": -20.6, "HSE06": -20.6, "methods_agree_on_the_sign": "yes"}, "the polarisation that reverses by the layered hexagonal structure, in μC/cm²": {"r²SCAN+rVV10": -22.2, "r²SCAN": -21.7, "PBEsol": -22.3, "LDA": -23.3, "methods_agree_on_the_sign": "yes"}}, "r²SCAN+rVV10_structure_at_the_top_by_the_layered_hexagonal_structure": {"cell_A": [[10.089, 0.0, 0.0], [0.0, 11.65, 0.0], [0.0, 0.0, 8.799]], "fractional_positions": {"Al": "0.9898 0.0035 0.9656; 0.1556 0.2615 0.9660; 0.9989 0.1679 0.2054; 0.1582 0.4207 0.2148; 0.9891 0.0095 0.4701; 0.1502 0.2560 0.4687; 0.0100 0.1614 0.7296; 0.1563 0.4208 0.7183; 0.9855 0.5023 0.9354; 0.9948 0.6696 0.2275; 0.1550 0.9276 0.2240; 0.9890 0.5011 0.4988; 0.1537 0.7585 0.4594; 0.9967 0.6742 0.7066; 0.1575 0.9214 0.7098; 0.3249 0.1781 0.2178; 0.4940 0.4154 0.2134; 0.5070 0.2537 0.4688; 0.3274 0.4995 0.9619; 0.4961 0.7504 0.9568; 0.5012 0.9230 0.2230; 0.4950 0.7554 0.4759; 0.4998 0.9215 0.7101; 0.8267 0.2576 0.0080; 0.6642 0.1629 0.2301; 0.6674 0.0065 0.4770; 0.8243 0.2533 0.4553; 0.6701 0.5038 0.0090; 0.8357 0.7535 0.9620; 0.8318 0.9233 0.2260; 0.6697 0.5008 0.4473; 0.8365 0.7572 0.4708; 0.6705 0.7018 0.7144; 0.8339 0.9213 0.7073", "Sc": "0.1487 0.7560 0.9770; 0.3269 0.0025 0.9737; 0.5067 0.2520 0.9686; 0.3296 0.0057 0.4668; 0.3279 0.1780 0.7185; 0.5149 0.4207 0.7240; 0.3279 0.6686 0.2207; 0.3266 0.4931 0.4728; 0.3205 0.6718 0.7188; 0.6698 0.0033 0.9536; 0.8475 0.4240 0.2317; 0.6652 0.6814 0.2172", "N": "0.9936 0.0127 0.2394; 0.1520 0.2538 0.2337; 0.9834 0.1739 0.5120; 0.1478 0.4128 0.4903; 0.9964 0.0024 0.7358; 0.1482 0.2615 0.7418; 0.9851 0.1741 0.9646; 0.1544 0.4242 0.9834; 0.0133 0.5130 0.2536; 0.1509 0.7630 0.2365; 0.9946 0.6725 0.4834; 0.1470 0.9210 0.4795; 0.0100 0.5174 0.7238; 0.1471 0.7643 0.7349; 0.9791 0.6587 0.9924; 0.1472 0.9302 0.9956; 0.3292 0.0079 0.2327; 0.4945 0.2543 0.2400; 0.3241 0.1871 0.4779; 0.5166 0.4194 0.4862; 0.3273 0.9930 0.7311; 0.5011 0.2574 0.7351; 0.3155 0.1812 0.9920; 0.5052 0.4346 0.9837; 0.3290 0.4867 0.2307; 0.4957 0.7635 0.2465; 0.3232 0.6787 0.4823; 0.5060 0.9166 0.4839; 0.3252 0.4922 0.7367; 0.5018 0.7581 0.7284; 0.3364 0.6647 0.9811; 0.4988 0.9066 0.9913; 0.6655 0.9983 0.2477; 0.8420 0.2453 0.2342; 0.6669 0.1704 0.4612; 0.8240 0.4170 0.4787; 0.6678 0.9841 0.7241; 0.6785 0.1725 0.0129; 0.8261 0.4184 0.9826; 0.6552 0.5037 0.2302; 0.8398 0.7608 0.2437; 0.6669 0.6627 0.5042; 0.8341 0.9210 0.4819; 0.8382 0.7592 0.7302; 0.6667 0.6663 0.9644; 0.8426 0.9116 0.9923"}}, "run_times": ["one route's r²SCAN+rVV10 relaxations and elastic bands in our DFT code, with starts and steps from PET-MAD (92 atoms): 1,504 s on 8 vCPUs (Intel Xeon).", "a search for paths with PET-MAD, and its r²SCAN+rVV10 saddles in our DFT code, 2 runs (92 atoms): 1,720 to 4,978 s each on 16 vCPUs (AMD EPYC, Intel Xeon).", "r²SCAN+rVV10 single points in our DFT code, with a search for lower electronic states and Bader charges (92 atoms): 760 s on 8 vCPUs (Intel Xeon).", "the phases, bands and saddle relaxed again in r²SCAN, in our DFT code, with steps from PET-MAD (92 atoms): 780 s on 8 vCPUs (Intel Xeon).", "r²SCAN single points in our DFT code, with a search for lower electronic states (92 atoms): 414 s on 8 vCPUs (Intel Xeon).", "the phases, bands and saddle relaxed again in PBEsol, in our DFT code, with steps from PET-MAD (92 atoms): 400 s on 8 vCPUs (Intel Xeon).", "PBEsol single points in our DFT code, with a search for lower electronic states (92 atoms): 87 s on 8 vCPUs (Intel Xeon).", "the phases, bands and saddle relaxed again in LDA, in our DFT code, with steps from PET-MAD (92 atoms): 696 s on 8 vCPUs (Intel Xeon).", "LDA single points in our DFT code, with a search for lower electronic states (92 atoms): 72 s on 8 vCPUs (Intel Xeon).", "HSE06 single points in our DFT code, with a search for lower electronic states (92 atoms): 63 s on one H100.", "r²SCAN+rVV10 single points in our DFT code, with a search for lower electronic states and Berry phases (92 atoms): 1,405 s on 8 vCPUs (Intel Xeon).", "r²SCAN single points in our DFT code, with a search for lower electronic states and Berry phases (92 atoms): 391 s on 8 vCPUs (AMD EPYC).", "PBEsol single points in our DFT code, with a search for lower electronic states and Berry phases (92 atoms): 166 s on 8 vCPUs (Intel Xeon).", "LDA single points in our DFT code, with a search for lower electronic states and Berry phases (92 atoms): 210 s on 8 vCPUs (Intel Xeon)."]}